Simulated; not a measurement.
{"formula": "HoOCl", "space_group": "P4/nmm", "property": "refractive index and optical absorption", "method": {"name": "r²SCAN by independent particles, moved to HSE06's gap, without excitons, local fields, phonons or spin–orbit coupling", "program": "our DFT code"}, "notes": ["The 4f electrons of Ho are held in the core, so every transition from or to them is missing, and the real crystal can absorb light below these onsets.", "The onsets share the error of HSE06's gap. In our tests on 19 crystals other than halides to which it gave over 6 eV, HSE06 missed the measured gap, mostly an edge of absorption, by 0.65 eV on average, and was usually too narrow.", "The remaining notes are on the crystal's structure and ground state.", "A real form can lie above another if it is made at high pressure or temperature. DFT can also misrank two forms, as r²SCAN puts rutile above anatase, and hcp Co above bcc.", "Ho is calculated as trivalent, with its 4f electrons held in the core, so their moment and levels are left out. Its PAW file is pslibrary's, regenerated with an added f projector that was set by agreement with VASP.", "The gap in r²SCAN is usually too narrow, but the 4f levels that are left out, above all Pr's and Tb's, can really lie inside a wide gap, and make the real one narrower still."], "values": {"refractive_index_at_long_wavelengths": 1.98, "electronic_permittivity": 3.9, "refractive_index_at_589_nm": 2.01, "refractive_index_at_589_nm_by_polarisation": {"across c": 2.02, "along c": 1.98}, "birefringence_at_long_wavelengths": 0.042, "birefringence_at_589_nm": 0.044, "abbe_number": 47, "onset_of_direct_absorption_at_1_per_μm_eV": 7.15, "onset_above_band_gap_eV": 0.57, "onset_of_direct_absorption_at_10_per_μm_eV": 7.36, "direct_absorption_at_589_nm_per_μm": 0, "efficiency_of_an_ideal_solar_cell_0.5_μm_thick_by_direct_absorption_percent": 0.0}, "structure": {"origin_choice": 2, "cell": {"a": 3.851, "c": 6.69}, "sites": [["Ho", "2c", 0.25, 0.25, 0.1661], ["O", "2a", 0.75, 0.25, 0], ["Cl", "2c", 0.25, 0.25, 0.6309]], "relaxed_in": "r²SCAN", "starting_structure": "a measured one from the Crystallography Open Database"}, "ground_state": {"method": "r²SCAN", "program": "our DFT code", "energy_above_hull_meV_per_atom": 24, "magnetic_order_without_4f_moments": "none"}, "notes_on_the_results": {"notes": ["Every transition is moved up by 0.87 eV, which makes the least direct gap 6.58 eV, as in HSE06. That is also its band gap.", "The transition across r²SCAN's least direct gap, at Γ, is forbidden or nearly so: its Kane energy 2|p|²/m is under 0.01 eV. The first transition at that point whose mean Kane energy is 1 eV or more lies 0.75 eV higher.", "Direct absorption that is under 1 per μm, but can still matter in a thick piece, begins at the least direct gap of 6.58 eV.", "The polarisations' onsets lie close together: their spread, from where one reaches 1 per μm to where all do, is 0.01 eV.", "Up to 14 eV, the mean ε₂, smoothed, has peaks of 8.6 at 9.3 eV and 7.6 at 10.2 eV.", "The remaining notes are on the crystal's structure and ground state.", "The crystal lies 24 meV per atom above another structure of this formula, one built by analogy with a form of DyOCl, in space group R-3m."], "on_the_method": {"known_error": "We have no test with 4f electrons held in the core, and in our tests on 54 other crystals with direct gaps over 1.2 eV, it missed the refractive index measured below the gap by 3% on average."}}, "run_times": {"this_property": ["Our DFT code, HSE06 single point with band energies (6 atoms, 75 k-points, bands at 7 k-points): 31 s on 16 vCPUs (AMD EPYC).", "Our DFT code, r²SCAN single point with independent-particle optics, 2 runs (6 atoms, 150 k-points): 7 s (1 k-point for the optics, 25 empty bands) and 52 s (33 empty bands) on 4 vCPUs (AMD EPYC).", "Together these used 12 vCPU-minutes."]}}